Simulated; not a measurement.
{"formula": "YFeO3", "space_group": "P6_3cm", "property": "effective masses", "method": {"name": "r²SCAN+U without spin–orbit coupling or phonons, as the bare bands' conductivity masses, averaged over each edge's carriers at 300 K", "program": "The DFT code and BoltzTraP2 26.3.1"}, "notes": ["A carrier's mass is the harmonic mean over directions.", "The distance to the next band is the least at one k-point, among the states within 0.1 eV of the edge.", "The masses are averaged over magnetic domains.", "The moments are held in their order, which a real crystal may have lost at 300 K. Another order, even of nearly the same energy, can halve or double a heavy mass.", "Values are capped at 50 mₑ. A heavier mass is only rough, and the interpolation's noise can make it far too light.", "These masses can depend strongly on the U, and with the same U two codes differed by a quarter in one of our tests. Real carriers in such a crystal may hop as small polarons, which are left out.", "The remaining notes are on the crystal's structure and ground state.", "In our tests on oxides, the gap in r²SCAN with a U missed measured ones by 0.5 eV on average, and was about as often too wide as too narrow.", "r²SCAN+U can choose the wrong magnetic order, or give one to a crystal that really has none."], "caution": "Some of these results are doubtful; see the notes after them.", "values": {"electron_mass_mₑ": 6.5, "electron_masses_by_direction_mₑ": {"in the ab plane": 4.4, "along c": "over 50"}, "electron_density_of_states_mass_mₑ": 16, "effective_density_of_conduction_states_at_300_K_per_cm3": 1.6e+21, "distance_to_the_next_conduction_band_of_its_spin_eV": 0.0, "hole_mass_mₑ": 4.2, "hole_masses_by_direction_mₑ": {"in the ab plane": 5.1, "along c": 3.1}, "hole_density_of_states_mass_mₑ": 12, "effective_density_of_valence_states_at_300_K_per_cm3": 9.9e+20, "distance_to_the_next_valence_band_of_its_spin_eV": 0.0}, "structure": {"cell": {"a": 6.075, "c": 11.754}, "sites": [["Y", "2a", 0, 0, 0], ["Y", "4b", "1/3", "2/3", 0.0425], ["Fe", "6c", 0.3341, 0, 0.2753], ["O", "2a", 0, 0, 0.2974], ["O", "4b", "1/3", "2/3", 0.2571], ["O", "6c", 0.3065, 0, 0.1114], ["O", "6c", 0.3597, 0, 0.4381]], "relaxed_in": "r²SCAN+U (U = 2.5 eV on Fe)", "starting_structure": "a calculated one from the Materials Project"}, "ground_state": {"method": "r²SCAN+U", "program": "dft", "energy_above_hull_meV_per_atom": 25, "magnetic_order": "antiferromagnetic", "kind_of_order_is_decided_in_this_method": false}, "notes_on_the_results": {"notes": ["Electrons: 4.38 mₑ in the ab plane and 280 along c, with a harmonic mean of 6.52. Their density-of-states mass, with all bands and valleys, is 15.8 mₑ. At the edge's own wavevector, the next band of its spin lies 0.01 eV higher. Among the states within 0.1 eV of the edge, that vertical distance falls to zero.", "The magnetic cell is twice as large as the crystal's primitive cell. That folds the bands, so the next band can be the same one, brought from another wavevector.", "The remaining notes are on the crystal's structure and ground state.", "The crystal lies 25 meV per atom above another structure of this formula, a measured one (COD 2101386) in space group Pnma.", "The magnetic order is undecided, since the lowest states are too close to rank with confidence.", "In rougher runs, whose k-points may differ, another magnetic order lies only 0.2 meV per Fe above the one that is given, and has a gap in r²SCAN+U that is about 0.4 eV narrower.", "A non-collinear magnetic order, of which none was calculated, is likely to be lower.", "In its magnetic order, a distortion shifts atoms by up to 0.03 Å, which is averaged out in the structure that is given."], "on_the_method": {"known_error": "We have no test on magnets or on bands as narrow as its electrons' and holes', whose masses depend strongly on the functional and the U, and whose real carriers often hop as small polarons."}}, "run_times": {"this_property": ["r²SCAN+U single point with band energies, 11 runs (60 atoms, 54 k-points, spin-polarised): from 30 s (bands at 2 k-points) to 13 min (bands at 160 k-points) on 16 vCPUs, summing to 51 min.", "BoltzTraP2, band interpolation and Boltzmann transport (60 atoms, 28 bands, 622 irreducible k-points): 17 s on 4 vCPUs (AMD EPYC).", "Together these used 14 vCPU-hours."]}}